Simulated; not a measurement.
{"formula": "CaBiO2(NO3)", "space_group": "Imm2", "property": "lattice thermal conductivity", "of": {"temperature_K": 300}, "method": {"name": "harmonic phonons by finite displacements in r²SCAN+rVV10", "program": "Our DFT code for the forces and phonopy 4.13 for the interpolation, with our own scripts for the force constants and sums", "known_error": "In our tests of r²SCAN, 11 of 136 crystals with a measured structure had an imaginary mode, and in 7 crystals whose lowest mode was at 20i to 73i cm⁻¹, VASP's lay within 9 cm⁻¹ of it."}, "notes": ["Wavevectors q are in the reciprocal axes of the conventional cell.", "The vibrations are calculated without spin–orbit coupling, which can shift them with such heavy atoms.", "The remaining notes are on the crystal's structure and ground state.", "Without spin–orbit coupling, a wide gap in r²SCAN+rVV10 of an oxide of Bi is typically within about 10% of the measured edge of absorption.", "With spin–orbit coupling a gap in r²SCAN+rVV10 is usually too narrow, so it needn't be nearer the real one than the gap without."], "structure": {"cell": {"a": 3.641, "b": 4.434, "c": 14.381}, "sites": [["Ca", "2a", 0, 0, 0], ["Bi", "2a", 0, 0, 0.3545], ["N", "2a", 0, 0, 0.6715], ["O", "2a", 0, 0, 0.5828], ["O", "2b", 0, 0.5, 0.4095], ["O", "2b", 0, 0.5, 0.9381], ["O", "4d", 0, 0.2426, 0.7134]], "relaxed_in": "r²SCAN+rVV10", "starting_structure": "a calculated one from the Alexandria database"}, "values": {"conductivity_W_per_m_K": null}, "ground_state": {"method": "r²SCAN+rVV10", "program": "our DFT code", "energy_above_hull_meV_per_atom": 119, "magnetic_order": "none"}, "notes_on_the_results": {"notes": ["No conductivity was calculated, since the Boltzmann equation needs every phonon to be real.", "There are imaginary modes at 5 of the 5 wavevectors that were calculated. The lowest calculated mode is 197i cm⁻¹ at the zone-boundary point q = (0, 0, 1). It has 100% of its kinetic energy on O, and moves the atoms mostly along a. O moves furthest. So the crystal would distort at 0 K, unless zero-point motion prevents it. Heat can make such a structure stable, which harmonic phonons can't show."]}, "run_times": {"this_property": ["Our DFT code, r²SCAN+rVV10 single point, 17 runs (8 atoms, 120 k-points): 12 to 23 s each on 4 vCPUs (Intel Xeon), summing to 5.5 min.", "Our DFT code, r²SCAN+rVV10 single point, 52 runs (16 atoms, 60 k-points): 6 to 18 s each on 16 vCPUs, summing to 11 min.", "Our DFT code, r²SCAN DFPT permittivity and Born charges with their ground state (8 atoms, 120 k-points, further k-points of its own for the field's response): 12 s on 16 vCPUs (Intel Xeon).", "phonopy, phonon spectrum and thermal properties from given force constants (8 atoms): 3 s on 4 vCPUs (AMD EPYC).", "phonopy, phonon density of states from given force constants (8 atoms): 3 s on 4 vCPUs (AMD EPYC).", "Together these used 3.3 vCPU-hours."]}}